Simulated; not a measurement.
{"formula": "Cu3Au3Ga2", "space_group": "R32", "property": "electric field gradients and quadrupole couplings", "method": {"name": "r²SCAN", "program": "dft", "known_error": "These runs use's own PAW data, which differ from the ground state's."}, "notes": ["The gradients are for atoms at rest. Vzz is the tensor's principal value of largest size. A coupling is the size of eQVzz/h, for the isotope's tabulated quadrupole moment Q (Stone, IAEA, INDC(NDS)-0833, 2021).", "Spin–orbit coupling is left out, which can move the gradients at and beside Au. In our tests it moved some heavy elements' by next to nothing, and Bi's in Bi₂Se₃ by over half."], "caution": "Some of these results are doubtful; see the notes after them.", "values": {"sites": {"Cu": {"Vzz_1e21_V_per_m2": -5.4, "asymmetry": 0.04, "isotope": "63Cu", "quadrupole_coupling_size_MHz": 28.8, "highest_NQR_line_MHz": 14.4}, "Au": {"Vzz_1e21_V_per_m2": -19.4, "asymmetry": 0.25, "Vzz_axis": "towards a neighbouring Cu", "isotope": "197Au", "quadrupole_coupling_size_MHz": 257, "highest_NQR_line_MHz": 130}, "Ga": {"Vzz_1e21_V_per_m2": -1.44, "asymmetry": 0.0, "isotope": "69Ga", "quadrupole_coupling_size_MHz": 5.95, "highest_NQR_line_MHz": 2.98}}}, "structure": {"cell": {"a": 6.9, "c": 8.722}, "sites": [["Cu", "9d", 0.2234, 0, 0], ["Au", "9e", 0.7471, 0, 0.5], ["Ga", "6c", 0, 0, 0.2517]], "relaxed_in": "r²SCAN", "starting_structure": "a calculated one from the Alexandria database"}, "ground_state": {"method": "r²SCAN", "program": "dft", "energy_above_hull_meV_per_atom": 85, "magnetic_order": "none"}, "notes_on_the_results": {"notes": ["By Löwdin's projections in the DFT code, Au's d orbitals hold 9.66 electrons, and dxy + dx²−y² − (dxz + dyz)/2 − dz² is +0.01, with z along the axis of Vzz. These counts move charge from anions to cations, so they compare only between sites with like neighbours, and to about 0.03 electron. A positive imbalance makes Vzz more positive, but uneven p orbitals, which aren't counted, often outweigh it.", "The gradient at Au is less sure than the known error says. Those of linear gold(I) were 11 to 38% too small, and those of square-planar gold(III) up to 1.9 mm/s off, most of all where the measured one is near zero.", "At Cu and Ga, a coarser mesh of k-points may change the gradient by up to a quarter, or by 0.04 × 10²¹ V/m² where it is small."]}, "run_times": {"this_property": ["r²SCAN single point with electric field gradients (8 atoms, 3,456 k-points): 3.0 min on 4 vCPUs (Intel Xeon).", "r²SCAN single point with electric field gradients on a coarser k-mesh as a check (8 atoms, 1,458 k-points): 53 s on 4 vCPUs (Intel Xeon).", "r²SCAN single point (8 atoms, 686 k-points): 48 s on 4 vCPUs (Intel Xeon).", "Together these used 19 vCPU-minutes."]}}